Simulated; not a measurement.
{"formula": "K3PbIrO6", "space_group": "R-3c", "property": "band gap and magnetic moments under pressure", "method": {"name": "r²SCAN, from cells of slightly less and more volume with the shape and atoms relaxed, at 0 K", "program": "dft", "known_error": "In our tests of r²SCAN on nine mostly stiff crystals without moments, the gap's dE/d ln V was on average 1.0 eV from the measured one and its dE/dP 7 meV per GPa, though a soft crystal's error per GPa can be many times that, and those tests say nothing of a magnet's slopes."}, "notes": ["The remaining notes are on the crystal's structure and ground state.", "The ground state's two gaps alone don't show whether spin–orbit coupling has inverted the bands.", "With spin–orbit coupling a gap in r²SCAN is usually too narrow, unless the bands are inverted, so it needn't be nearer the real one than the gap without.", "The magnetic orders were compared without spin–orbit coupling, which is strong on Ir, and can change which is lowest.", "r²SCAN can choose the wrong magnetic order, or give one to a crystal that really has none."], "caution": "Some of these results are doubtful; see the notes after them.", "values": {"gap_slope_with_pressure_meV_per_GPa": -11.2, "gap_slope_with_log_volume_eV": 0.53, "least_direct_gap_slope_with_log_volume_eV": 0.42, "log_moment_slope_with_log_volume": 0.22, "hydrostatic_bulk_modulus_GPa": 47.0}, "structure": {"cell": {"a": 10.289, "c": 11.745}, "sites": [["K", "18e", 0.361, 0, 0.25], ["Pb", "6a", 0, 0, 0.25], ["Ir", "6b", 0, 0, 0], ["O", "36f", 0.016, 0.155, 0.395]], "relaxed_in": "r²SCAN", "starting_structure": "a guess, made by putting other elements into another crystal's structure, and relaxing or resizing it with learned potentials"}, "ground_state": {"method": "r²SCAN", "program": "dft", "energy_above_hull_meV_per_atom": 0, "band_gap_eV": 0.67, "band_gap_with_spin_orbit_eV": 0.46, "magnetic_order": "antiferromagnetic"}, "notes_on_the_results": {"notes": ["With 2% less and more volume (steps of 0.02 in ln V), and the shape and atoms relaxed, in the same magnetic order, the pressure changes by +0.99 and −0.89 GPa, which is a bulk modulus of 47.0 GPa. Each 1% of volume changes a by 0.43% and c by 0.14%.", "The r²SCAN gap changes by −11 meV when squeezed and by +10 meV when stretched, so dE/d ln V is 0.53 eV and dE/dP is −11.2 meV per GPa.", "The least direct gap changes by −9 meV when squeezed and by +8 meV when stretched, so its dE/d ln V is 0.42 eV and its dE/dP is −8.9 meV per GPa.", "The integral of the spin density's size, which is 0.19 μB per atom, changes by −0.43% when squeezed and by +0.44% when stretched, so d ln m/d ln V is 0.22.", "A slope of under 1 eV in the volume is within the method's error, so even its sign is unsure.", "Spin–orbit coupling may invert the bands, and these values, which leave it out, could then be far off.", "The remaining notes are on the crystal's structure and ground state.", "Without a U, the gap in r²SCAN of a compound with moments on an open d shell can be several times too narrow."]}, "run_times": {"this_property": ["r²SCAN relaxation in a fixed cell, 5 runs (22 atoms, 112 k-points, spin-polarised): from 9 s (1 step) to 17 s (4 steps) on 16 vCPUs (AMD EPYC), summing to 71 s.", "r²SCAN single point with band energies, 3 runs (22 atoms, 112 k-points, bands at 30 k-points, spin-polarised): 9 to 10 s each on 16 vCPUs (AMD EPYC), summing to 29 s.", "Together these used 27 vCPU-minutes."]}}